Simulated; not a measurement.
{"formula": "CuAlCr4Te8", "space_group": "F-43m", "property": "phonon spectrum", "method": {"name": "harmonic phonons by finite displacements in r²SCAN+rVV10", "program": "The DFT code for the forces and phonopy 4.13 for the interpolation, with our own scripts for the force constants and sums", "known_error": "In our tests of r²SCAN on magnetic insulators, mostly with a U, the highest optical frequency at Γ, without any longitudinal shift, was typically 1% from the measured one and at worst 35% (17 crystals), and the entropy, which lacks the spins' part, up to 22% too low (4)."}, "notes": ["The force constants are from frozen waves at 4 distinct wavevectors, on a superlattice that is at least 15 Å across.", "Its magnetic state has less symmetry than its space group, as has any distortion that comes with it, which can split modes, and where it makes two kinds of one named point, the softer is listed.", "The sums over the modes are given whether or not the crystal survives to each temperature, and leave out anharmonicity, thermal expansion and the spins' part.", "An instability between the calculated wavevectors could be missed, as could a weak one to a uniform strain.", "The Debye temperature is that of a Debye spectrum with the same mean frequency, and can lie far from the usual one, which rests on the sound waves.", "The dispersion's lines are in the reciprocal axes of the conventional cell, and run from Γ up to the wave that doubles the primitive cell. A point with * is interpolated, which is least sure for the lowest branches, and can make a real mode imaginary. The moments make some equivalent directions unlike. Each line is only one of those, and its indices don't say which. Without the LO–TO splitting, its longitudinal modes may be too low at ζ = 0, and any interpolated point is less sure.", "The values leave out spin–orbit coupling.", "The remaining notes are on the crystal's structure and ground state.", "The ground state's band edges weren't searched for again with spin–orbit coupling, so its gap with that may be too wide. The ground state's two gaps alone don't show whether spin–orbit coupling has inverted the bands.", "Without a U, the gap in r²SCAN+rVV10 of a compound with moments on an open d shell can be several times too narrow.", "With spin–orbit coupling a gap in r²SCAN+rVV10 is usually too narrow, unless the bands are inverted, so it needn't be nearer the real one than the gap without.", "r²SCAN+rVV10 can choose the wrong magnetic order, or give one to a crystal that really has none."], "caution": "Some of these results are doubtful; see the notes after them.", "structure": {"cell": {"a": 11.305}, "sites": [["Cu", "4a", 0, 0, 0], ["Al", "4c", 0.25, 0.25, 0.25], ["Cr", "16e", 0.6285, 0.6285, 0.6285], ["Te", "16e", 0.384, 0.384, 0.384], ["Te", "16e", 0.8679, 0.8679, 0.8679]], "relaxed_in": "r²SCAN+rVV10", "starting_structure": "a calculated one, made by putting other elements into a structure from the Materials Project or the Crystallography Open Database and relaxing it with the learned potential PET-OMat"}, "values": {"has_imaginary_modes": false, "highest_frequency_cm-1": 306, "optical_frequencies_at_gamma_cm-1": [71, 71, 73, 73, 73, 78, 91, 91, 92, 103, 105, 105, 108, 109, 110, 111, 130, 130, 130, 148, 157, 157, 157, 165, 216, 218, 219, 219, 219, 235, 235, 239, 249, 249, 252, 256, 303, 303, 304], "frequencies_at_zone_boundary_cm-1": {"L": [41, 42, 58, 59, 65, 73, 76, 88, 90, 94, 96, 96, 108, 109, 110, 110, 111, 111, 117, 118, 124, 124, 139, 150, 156, 156, 167, 216, 216, 217, 222, 224, 229, 231, 239, 240, 242, 247, 252, 300, 300, 304], "X": [52, 52, 58, 58, 79, 83, 83, 83, 89, 95, 95, 95, 105, 106, 110, 110, 111, 113, 113, 115, 125, 125, 140, 147, 156, 156, 169, 213, 218, 219, 219, 226, 229, 232, 232, 238, 238, 238, 253, 297, 297, 306]}, "dispersion_cm-1": {"(ζ, 0, 0)": {"ζ = 0": [0, 0, 0, 71, 71, 73, 73, 73, 78, 91, 91, 92, 103, 105, 105, 108, 109, 110, 111, 130, 131, 131, 148, 157, 157, 157, 165, 216, 218, 219, 219, 219, 235, 235, 239, 249, 249, 252, 256, 303, 303, 304], "ζ = 1/2*": [32, 33, 54, 68, 70, 75, 78, 78, 80, 87, 94, 94, 102, 108, 110, 111, 111, 112, 117, 124, 125, 125, 144, 151, 156, 157, 167, 215, 218, 219, 219, 220, 235, 235, 237, 244, 245, 247, 253, 300, 301, 304], "ζ = 1": [52, 56, 58, 59, 80, 83, 83, 85, 89, 94, 95, 96, 104, 107, 107, 109, 111, 113, 113, 115, 124, 124, 140, 146, 156, 156, 169, 214, 218, 219, 220, 226, 227, 233, 236, 239, 240, 242, 251, 297, 297, 306]}, "(ζ, ζ, 0)": {"ζ = 0": [0, 0, 0, 71, 71, 73, 73, 73, 78, 91, 91, 92, 103, 105, 105, 108, 109, 110, 111, 130, 131, 131, 148, 157, 157, 157, 165, 216, 218, 219, 219, 219, 235, 235, 239, 249, 249, 252, 256, 303, 303, 304], "ζ = 1/2*": [39, 46, 61, 67, 69, 75, 78, 79, 86, 86, 88, 104, 108, 109, 110, 110, 112, 114, 118, 119, 121, 125, 140, 149, 156, 157, 168, 215, 217, 217, 222, 223, 229, 234, 239, 239, 242, 246, 251, 300, 301, 303], "ζ = 1": [52, 52, 58, 58, 79, 83, 83, 83, 89, 95, 95, 95, 105, 106, 110, 110, 111, 113, 113, 115, 125, 125, 140, 147, 156, 156, 169, 213, 218, 219, 219, 226, 229, 232, 232, 238, 238, 238, 253, 297, 297, 306]}, "(ζ, ζ, ζ)": {"ζ = 0": [0, 0, 0, 71, 71, 73, 73, 73, 78, 91, 91, 92, 103, 105, 105, 108, 109, 110, 111, 130, 131, 131, 148, 157, 157, 157, 165, 216, 218, 219, 219, 219, 235, 235, 239, 249, 249, 252, 256, 303, 303, 304], "ζ = 1/4*": [25, 26, 52, 67, 69, 69, 75, 77, 82, 89, 89, 96, 107, 108, 108, 109, 110, 114, 115, 123, 127, 128, 145, 152, 157, 157, 167, 215, 217, 218, 220, 221, 233, 235, 238, 244, 246, 249, 254, 301, 302, 304], "ζ = 1/2": [41, 42, 58, 59, 65, 73, 76, 88, 90, 94, 96, 96, 108, 109, 110, 110, 111, 111, 117, 118, 124, 124, 139, 150, 156, 156, 167, 216, 216, 217, 222, 224, 229, 231, 239, 240, 242, 247, 252, 300, 300, 304]}}, "density_of_states": {"bin_width_cm-1": 20, "percent_of_modes": [0, 1, 4, 12, 10, 20, 7, 8, 2, 0, 8, 13, 8, 0, 3, 5]}, "mean_frequency_cm-1": 154, "mean_frequency_by_element_cm-1": {"Cu": 123, "Al": 275, "Cr": 208, "Te": 116}, "debye_temperature_of_the_mean_frequency_K": 295, "widest_gap_cm-1": 44, "branch_groups": [{"branches": 22, "range_cm-1": [0, 131], "kinetic_energy_percent": {"Te": 84}}, {"branches": 4, "range_cm-1": [137, 157], "kinetic_energy_percent": {"Te": 67, "Cu": 27}}, {"branches": 1, "range_cm-1": [165, 169], "kinetic_energy_percent": {"Te": 65, "Cu": 33}}, {"branches": 12, "range_cm-1": [213, 256], "kinetic_energy_percent": {"Cr": 84, "Te": 16}}, {"branches": 3, "range_cm-1": [297, 306], "kinetic_energy_percent": {"Al": 87, "Te": 12}}], "zero_point_energy_meV_per_atom": 28.6, "vibrational_free_energy_meV_per_atom": {"50 K": 28, "100 K": 23, "200 K": 2, "298 K": -31, "600 K": -174, "1000 K": -423}, "vibrational_entropy_J_per_K_mol_atoms": {"50 K": 4.6, "100 K": 13.4, "200 K": 27.2, "298 K": 36.3, "600 K": 53.3, "1000 K": 65.9}, "isochoric_heat_capacity_J_per_K_mol_atoms": {"50 K": 8.7, "100 K": 16.7, "200 K": 22.2, "298 K": 23.6, "600 K": 24.6, "1000 K": 24.8}, "isochoric_specific_heat_at_298_K_J_per_g_K": 0.25, "mean_on_site_force_constant_N_per_m": {"Cu": 62, "Al": 128, "Cr": 143, "Te": 120}, "rms_displacement_along_one_axis_at_298_K_Å": {"Cu": 0.111, "Al": 0.094, "Cr": 0.089, "Te": 0.09}, "rms_displacement_along_one_axis_at_0_K_Å": {"Cu": 0.05, "Al": 0.052, "Cr": 0.044, "Te": 0.037}}, "ground_state": {"method": "r²SCAN+rVV10", "program": "dft", "energy_above_hull_meV_per_atom": 0, "magnetic_order": "antiferromagnetic", "kind_of_order_is_decided_in_this_method": false}, "notes_on_the_results": {"notes": ["No Born charges could be had, so the LO–TO splitting is left out near Γ, and the top of each band of modes may be too low. So may the highest frequency, and any gap between the bands may be too wide or not be real.", "The zone's boundary is listed only where a wave doubles the cell. The softest mode there has 80% of its kinetic energy on Te and 16% on Cr, and moves the atoms mostly across the wavevector.", "The forces are those of its calculated antiferromagnetic order at 0 K.", "The remaining notes are on the crystal's structure and ground state.", "The magnetic order is undecided, since the lowest states are too close to rank with confidence.", "The gap depends on the order: in r²SCAN+rVV10 and on the same k-points, another state, with a net moment of 12.0 μB per formula unit, has no gap."]}, "run_times": {"this_property": ["r²SCAN+rVV10 single point, 60 runs (spin-polarised): from 80 s (28 atoms, 108 k-points) to 8.8 min (56 atoms, 54 k-points) on 16 vCPUs (AMD EPYC), summing to 5.6 h.", "PBEsol+U single point, 6 runs (28 atoms, 18 k-points, spin-polarised): 33 to 96 s each on 4 vCPUs (AMD EPYC), summing to 7.2 min.", "PBEsol+U single point (28 atoms, 150 k-points, spin-polarised): 40 s on 16 vCPUs (AMD EPYC).", "PBEsol+U search for the lowest filling of the orbitals (28 atoms, 4 k-points, spin-polarised, light settings): 18 s on 4 vCPUs (AMD EPYC).", "PBEsol+U relaxation, 2 runs (28 atoms, spin-polarised): 42 s (64 k-points, 2 steps) and 50 s (36 k-points, 5 steps) on 16 vCPUs (AMD EPYC).", "PBEsol+U single point with band energies, 2 runs (28 atoms, 150 k-points, spin-polarised): 86 s (bands at 14 k-points) and 2.1 min (bands at 58 k-points) on 16 vCPUs (AMD EPYC).", "phonopy, phonon spectrum and thermal properties from given force constants (14 atoms): 2 s on 4 vCPUs (AMD EPYC).", "phonopy, phonon density of states from given force constants (14 atoms): 2 s on 4 vCPUs (AMD EPYC).", "phonopy, phonon dispersion from given force constants (14 atoms): 2 s on 4 vCPUs (AMD EPYC).", "Together these used 91 vCPU-hours."]}}